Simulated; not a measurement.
{"step": "CHCHCHCHCHC* → CHCHCCHCHC* + H*", "face": "Co(0001)", "about": "Part of a network of reactions for the thermal atomic layer deposition of Co on itself. The slab was cut from the crystal at rev-vdW-DF2's lattice (a = 2.478, c = 4.003 Å), and is 6.0 Å thick, with its lowest 50% of atoms held. It's a magnet in rev-vdW-DF2, with up to 1.7 μB on an atom, and the learned potentials that proposed its structures take no spin. In rev-vdW-DF2's tests of this slab with Cl, CO and an adatom, a finer k-mesh than the energies' moved an energy of adsorption by up to 0.02 eV (1.2%), a wider cell (where the site was the same) by 0.01 eV (0.7%), and more held layers by 0.02 eV (0.9%), where the percentages are of those energies' mean size. r²SCAN+rVV10 makes the clean slab a stronger magnet than rev-vdW-DF2 does (1.80 μB an atom against 1.67), and can stand apart on it: counted from CH₄ and H₂, it puts a C atom 0.67 eV higher, against at most 0.13 on the pure metals without spin.", "method": "Plane-wave PAW DFT in our DFT code. rev-vdW-DF2 made the structures and vibrations, from starts that learned potentials proposed, and r²SCAN+rVV10, optB88-vdW and RPBE are single points on those structures. optB88-vdW is close kin to rev-vdW-DF2, so their agreement shows little, and RPBE has no dispersion, so it binds large fragments too weakly. A star marks what is adsorbed. Each fragment is alone in its cell on a clean face, where a film that grows is crowded and rough. Energies are electronic, with no zero-point energy unless they say so. The slab is Co64, with its lowest 32 atoms held, in a cell of 0.85 nm² by 22.5 Å, with a dipole correction. Its k-mesh is 2×2 shifted for structures and 3×3 shifted for energies, which are extrapolated from a Gaussian smearing of 0.2 eV. Each energy had a search for lower electronic states. rev-vdW-DF2's also tested for a magnet, and the other methods have spin only where it found one. Wavenumbers are with the slab held still, so by the reduced mass the stretch of a bond to one of its atoms is too low, by up to about half where that atom is much the lighter. Reactants and products are each at their lowest found, and apart, from runs that aren't among those timed here. Atoms count as bonded within 1.22 times the sum of their covalent radii plus 0.1 Å, and hollows of different stacking aren't told apart.", "search": "The learned potential PET-MAD began 18 scans and 40 guesses with the bonds half made, and refined the lowest, which it also tried at 24 other places. Another learned potential climbed from 32 copies of the lowest tops. DFT tried 2 of the lowest paths, and a lower one may exist. Moves between sites and conformers are taken to be faster than the step. One calculator jumped between all these structures, which is the likely cause of any warning on its trajectory's energy.", "known_errors": ["Against 15 barriers of small molecules on Ru, Rh, Ir and NiAl, derived from measurements (three are those of functionals that match molecular beams, one of them RPBE), the mean absolute error was 0.41 eV (46% of the mean size) in rev-vdW-DF2, 0.50 (55%) in r²SCAN+rVV10, 0.35 (39%) in optB88-vdW and 0.16 (18%) in RPBE. On average rev-vdW-DF2 put the 7 from the gas 0.56 eV (77%) too low, the 5 splittings on the surface 0.29 eV (31%) too low and the 3 recombinations 0.28 eV (22%) too high. In rev-vdW-DF2, 29 differences between them of over 0.2 eV (0.87 on average) were 58% off, and 86% had the right sign. So rev-vdW-DF2 missed our pass mark (0.2 eV and 25%, with differences under 50% off and 85% right in sign). RPBE met it. Trends between faces are barely tested. No measured case had a halogen, a precursor or a large ligand, or was on Mo or a silicide.", "A random 162 steps were searched again on PET-MAD alone, about three times as hard and from another seed. In rev-vdW-DF2 its top was over 0.1 eV lower (about 14% of a typical barrier) in 24, and that much higher in 11. Only 10 of the lower ones were converged saddles that lead to the products, and those were at most 0.5 eV lower.", "As a test of the program alone, VASP made r²SCAN+rVV10 single points on the same structures for 1099 steps of smaller fragments without spin. Its barriers differed from our DFT code's by a mean 0.004 eV (0.6% of their mean size), and by at most 0.03."], "outcome": "The top is a saddle that was converged on DFT's forces, with a negative curvature along its mode. DFT relaxations from its two sides gave the structures before and after it. Those could stop at 0.05 eV/Å, so either may be a shelf and no true minimum.", "top_above_the_reactants_eV": {"rev-vdW-DF2": 0.72, "r²SCAN+rVV10": 0.75, "optB88-vdW": 0.76, "RPBE": 0.78, "range": "0.06 eV, 8% of their mean size (0.04 eV without RPBE)"}, "reaction_energy_eV": {"rev-vdW-DF2": 0.05, "r²SCAN+rVV10": 0.03, "optB88-vdW": 0.13, "RPBE": 0.15, "range": "0.12 eV, of values near zero (0.10 eV without RPBE)", "signs": "too near zero to tell"}, "rates": {"about": "By transition-state theory, at kT/h over the highest in free energy of the top and the two sides, with no tunnelling, diffusion or count of equivalent paths. Where two fragments meet, a constant is per site, and is to be multiplied by both coverages. The adsorbate's atoms vibrate harmonically on a rigid slab, with imaginary modes and those under 50 cm⁻¹ raised to that, which understates the entropy of what is loosely bound.", "°C": [200, 300, 400], "forward": {"rev-vdW-DF2_zero_point_change_to_the_top_eV": -0.18, "rev-vdW-DF2_prefactor_over_the_top_at_300_°C_per_s": "1.8e+13", "log10_rate_constant_per_s": {"rev-vdW-DF2": [7.4, 8.5, 9.3], "r²SCAN+rVV10": [7.1, 8.2, 9.1], "optB88-vdW": [6.9, 8.1, 9.0], "RPBE": [6.8, 8.0, 8.9], "range": [0.6, 0.5, 0.4], "range_without_RPBE": [0.5, 0.4, 0.3]}}, "backward": {"rev-vdW-DF2_zero_point_change_to_the_top_eV": -0.03, "rev-vdW-DF2_prefactor_over_the_top_at_300_°C_per_s": "2.0e+13", "log10_rate_constant_per_s": {"rev-vdW-DF2": [6.3, 7.6, 8.5], "r²SCAN+rVV10": [5.8, 7.2, 8.1], "optB88-vdW": [6.7, 7.9, 8.8], "RPBE": [6.9, 8.0, 8.9], "range": [1.1, 0.8, 0.8], "range_without_RPBE": [0.9, 0.7, 0.7]}}}, "in_rev-vdW-DF2": {"apart": {"CHCHCHCHCHC*": "C to 3 Co (×2); C to 1 Co (×4)", "CHCHCCHCHC*": "C to 3 Co (×3); C to 1 Co (×3)", "H*": "H to 3 Co"}, "along_the_path": {"before": {"eV_against_the_top_on_the_structures_mesh": -0.24, "parting_C6–H7_Å": 1.16, "bonded": "C to 3 Co (×2); C to 1 Co (×3); H to 1 Co"}, "top": {"eV_against_the_top_on_the_structures_mesh": 0.0, "parting_C6–H7_Å": 1.57, "bonded": "C to 3 Co (×2); C to 1 Co (×2); C to 2 Co; H to 1 Co"}, "after": {"eV_against_the_top_on_the_structures_mesh": -0.36, "parting_C6–H7_Å": 2.45, "bonded": "C to 3 Co (×2); C to 1 Co (×2); C to 2 Co; H to 3 Co"}}, "at_the_top": {"bonds_to_the_slab_Å": {"C1–Co(s)": [1.86, 1.88, 1.91], "C2–Co(s)": [2.11], "C6–Co(s)": [1.89, 2.27], "H7–Co(s)": [1.55], "C8–Co(s)": [2.12], "C10–Co(s)": [1.94, 2.03, 2.17]}, "own_bonds_Å": {"C1–C2": 1.43, "C2–C4": 1.45, "C4–C6": 1.43, "C6–C8": 1.45, "C8–C10": 1.43}, "bader_charge_e": -1.33, "bader_charges_e": {"C1": -0.52, "C2": -0.09, "C4": -0.07, "C6": -0.24, "C8": -0.09, "C10": -0.42}, "work_function_eV": {"clean": 5.21, "with_it": 4.37}, "d_band_centre_of_the_bonded_atoms_when_clean_eV": -1.39, "moment_of_the_cell_μB": {"clean": 106.89, "with_it": 102.65}, "largest_move_of_a_slab_atom_Å": 0.13, "wavenumbers_cm-1": "868i 132 150 232 280 310 359 398 421 455 487 511 539 556 692 710 761 849 866 966 1019 1132 1153 1178 1193 1309 1331 1394 1735 2789 2992 3002 3018", "structure_Å": "C1 0.00 0.00 1.20; C2 0.03 1.16 2.04; H3 0.91 1.30 2.68; C4 -1.01 2.15 2.21; H5 -0.82 2.91 2.99; C6 -2.29 2.12 1.60; H7 -2.75 0.64 1.32; C8 -3.45 2.86 2.05; H9 -3.35 3.54 2.91; C10 -4.74 2.61 1.49; H11 -5.58 3.07 2.07; Co(s) -1.20 -0.84 0.07; Co(s) 0.14 1.40 -0.04; Co(s) 1.31 -0.84 0.10; Co(s) -2.44 1.25 -0.07; Co(s) -1.17 3.42 0.12; Co(s) -3.63 3.50 0.04; Co(s) -4.93 1.31 0.06; Co(s) -6.11 3.46 0.04"}}, "doubts": ["Some of these results are doubtful; see the notes after them."], "notes_on_the_results": {"doubts": ["CHCHCHCHCHC* changes the cell's moment by -4.0 μB in rev-vdW-DF2, but by -2.0 in r²SCAN+rVV10, so their magnetic states may differ.", "CHCHCCHCHC* changes the cell's moment by -4.6 μB in rev-vdW-DF2, but by -1.8 in r²SCAN+rVV10, so their magnetic states may differ.", "The top changes the cell's moment by -4.2 μB in rev-vdW-DF2, but by -1.5 in r²SCAN+rVV10, so their magnetic states may differ."]}, "run_times": ["a search for a fragment's poses with the learned potential PET-MAD (75 atoms): 439 s on 16 vCPUs (AMD EPYC).", "a search for a step's saddles with the learned potential PET-MAD (75 atoms): 925 s on 16 vCPUs (Intel Xeon).", "rev-vdW-DF2 search for a saddle and its ends in our DFT code, with the learned potential PET-MAD choosing the steps, 2 runs (75 atoms): 576 to 580 s each on 16 vCPUs (Intel Xeon).", "rev-vdW-DF2 relaxation of a slab in our DFT code (64 atoms): 82 s on 16 vCPUs (Intel Xeon).", "rev-vdW-DF2 single point on a slab in our DFT code, with a search for lower electronic states, 3 runs (64 to 75 atoms): 138 to 294 s each on 16 vCPUs (Intel Xeon).", "r²SCAN+rVV10 single point on a slab in our DFT code, with a search for lower electronic states, 2 runs (64 to 75 atoms): 241 to 322 s each on 16 vCPUs (AMD EPYC).", "optB88-vdW single point on a slab in our DFT code, with a search for lower electronic states, 2 runs (64 to 75 atoms): 277 to 1,025 s each on 16 vCPUs (Intel Xeon).", "RPBE single point on a slab in our DFT code, with a search for lower electronic states, 2 runs (64 to 75 atoms): 124 to 574 s each on 16 vCPUs (AMD EPYC, Intel Xeon).", "searches for saddles and their ends with a learned potential, and not DFT (75 atoms): 15 s on one shared H100.", "rev-vdW-DF2 force constants of an adsorbate by finite differences in our DFT code, 2 runs (75 atoms): 428 to 1,024 s each on 16 vCPUs (AMD EPYC, Intel Xeon)."]}